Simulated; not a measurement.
{"formula": "MnO2", "space_group": "P4_2/mnm", "property": "electric field gradients and quadrupole couplings", "method": {"name": "r²SCAN+U (U = 1.7 eV on Mn)", "program": "dft", "known_error": "In our tests on 74 crystals, none a known magnet or with a U, 83 quadrupole couplings lay typically 10% from the measured ones, but small ones can be far off, and in four salts with nearly degenerate d orbitals Fe's Mössbauer splittings were mostly 1.6 to 3 times too large."}, "notes": ["The gradients are for atoms at rest. Vzz is the tensor's principal value of largest size. A coupling is the size of eQVzz/h, for the isotope's tabulated quadrupole moment Q (Stone, IAEA, INDC(NDS)-0833, 2021).", "The gradients are those of the magnetic state, whose order, uneven filling of the orbitals or slight distortion can give a site a gradient or an asymmetry that the structure's symmetry forbids. Where it makes a site's atoms differ, the largest is given. An NQR line leaves out the hyperfine field of that order, which would split it.", "The remaining notes are on the crystal's structure and ground state.", "In our tests on oxides, the gap in r²SCAN with a U missed measured ones by 0.5 eV on average, and was about as often too wide as too narrow.", "r²SCAN+U can choose the wrong magnetic order, or give one to a crystal that really has none."], "values": {"sites": {"Mn": {"Vzz_1e21_V_per_m2": 1.13, "asymmetry": 0.67, "Vzz_axis": "at right angles to c", "isotope": "55Mn", "quadrupole_coupling_size_MHz": 9.01, "highest_NQR_line_MHz": 2.52}, "O": {"Vzz_1e21_V_per_m2": -11.4, "asymmetry": 0.3, "isotope": "17O", "quadrupole_coupling_size_MHz": 7.08, "highest_NQR_line_MHz": 2.09}}}, "structure": {"cell": {"a": 4.387, "c": 2.879}, "sites": [["Mn", "2a", 0, 0, 0], ["O", "4f", 0.3052, 0.3052, 0]], "relaxed_in": "r²SCAN+U (U = 1.7 eV on Mn)", "starting_structure": "a measured one from the Crystallography Open Database"}, "ground_state": {"method": "r²SCAN+U", "program": "dft", "energy_above_hull_meV_per_atom": 0, "magnetic_order": "antiferromagnetic"}, "notes_on_the_results": {"notes": ["By Löwdin's projections, Mn's d orbitals hold 4.94 electrons, and dxy + dx²−y² − (dxz + dyz)/2 − dz² is −0.01, with z along the axis of Vzz. These counts move charge from anions to cations, so they compare only between sites with like neighbours, and to about 0.03 electron. A positive imbalance makes Vzz more positive, but uneven p orbitals, which aren't counted, often outweigh it."]}, "run_times": {"this_property": ["r²SCAN+U single point with electric field gradients (6 atoms, 1,024 k-points, spin-polarised): 17 s on 4 vCPUs (AMD EPYC).", "r²SCAN+U single point (6 atoms, 1,024 k-points, spin-polarised): 21 s on 4 vCPUs (AMD EPYC).", "Together these used 2.5 vCPU-minutes."]}}